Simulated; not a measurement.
{"formula": "La8O8Te3Se", "space_group": "P4/mmm", "property": "Bader charges", "method": {"name": "r²SCAN, with Bader's analysis of the density", "program": "our DFT code", "known_error": "In our tests on over 100 crystals, our DFT code's and VASP's mean charges of an element differed by 0.01 e in the median, and by about 0.3 e at most, in perchlorates, where our DFT code's match a calculation with all the electrons."}, "notes": ["A Bader charge is not an oxidation state: in a salt it's usually smaller, and in an alloy it also counts how the atoms share the space.", "Our own script averages the atoms' charges, and gives any maximum of the density on a bond between two like atoms of a non-metal or metalloid to those atoms.", "The values leave out spin–orbit coupling.", "The remaining notes are on the crystal's structure and ground state.", "The gap in r²SCAN is typically 20 to 30% too narrow, by our tests.", "With spin–orbit coupling a gap in r²SCAN is usually too narrow, so it needn't be nearer the real one than the gap without."], "values": {"mean_charges_e": {"La": 2.02, "O": -1.35, "Te": -1.32, "Se": -1.4}, "mean_basin_volumes_Å3": {"La": 20.3, "O": 13.7, "Te": 43.4, "Se": 37.9}}, "structure": {"cell": {"a": 4.105, "c": 26.143}, "sites": [["La", "2g", 0, 0, 0.1727], ["La", "2g", 0, 0, 0.3331], ["La", "2h", 0.5, 0.5, 0.0802], ["La", "2h", 0.5, 0.5, 0.4254], ["O", "4i", 0, 0.5, 0.1264], ["O", "4i", 0, 0.5, 0.3793], ["Te", "1a", 0, 0, 0], ["Te", "2h", 0.5, 0.5, 0.2529], ["Se", "1b", 0, 0, 0.5]], "relaxed_in": "r²SCAN", "starting_structure": "a calculated one from the Materials Project"}, "ground_state": {"method": "r²SCAN", "program": "our DFT code", "energy_above_hull_meV_per_atom": 4, "magnetic_order": "none"}, "run_times": {"this_property": ["Our DFT code, r²SCAN single point with Bader charges (20 atoms, 98 k-points): 38 s on 4 vCPUs (AMD EPYC)."]}}